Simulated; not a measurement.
{"formula": "Ag2SiTe2Se", "space_group": "Cmc2_1", "property": "a calculation that gave no result", "of": {"calculation": "a switching path"}, "method": {"name": "a switching path, for the crystal as relaxed in r²SCAN+rVV10", "program": "The DFT code for the ground state"}, "notes": ["The remaining notes are on the crystal's structure and ground state.", "r²SCAN+rVV10 puts Cu's and Ag's filled d levels too high, so such a compound's gap is typically 0.6 to 1.1 eV too narrow, and can close."], "structure": {"cell": {"a": 13.035, "b": 7.463, "c": 6.873}, "sites": [["Ag", "8b", 0.1475, 0.1585, 0], ["Si", "4a", 0, 0.355, 0.4885], ["Te", "8b", 0.1591, 0.1973, 0.3965], ["Se", "4a", 0, 0.3593, 0.8442]], "relaxed_in": "r²SCAN+rVV10", "starting_structure": "a calculated one from the Alexandria database"}, "ground_state": {"method": "r²SCAN+rVV10", "program": "dft", "energy_above_hull_meV_per_atom": 69, "magnetic_order": "none"}, "notes_on_the_results": {"notes": ["The polarisation would be the change from a reference, a non-polar structure halfway to the reversed crystal, and each near one that DFT was given couldn't be relaxed, or changed too far as it relaxed. The search went on to far references, which take a large shear, or a shift of over 1.2 Å for some atom or 0.56 Å as a root mean square. A far one, in space group I4/mmm, lies 146 meV per atom above the crystal. It gives no polarisation, since it has no gap, or one under 0.15 eV, in r²SCAN+rVV10 (whose gaps are usually too narrow). Of two far references that were found, DFT was given only the one that a learned potential, PET-OMat, chose after relaxing each itself. No value here is the potential's."]}, "run_times": {"this_calculation": ["r²SCAN+rVV10 relaxation, 5 runs (12 atoms): from 13 s (60 k-points, 5 steps) to 29 s (72 k-points, 16 steps) on 16 vCPUs (AMD EPYC), summing to 97 s.", "r²SCAN+rVV10 single point (12 atoms, 120 k-points): 25 s on 4 vCPUs (AMD EPYC).", "r²SCAN+rVV10 single point (12 atoms, 336 k-points): 11 s on 16 vCPUs (AMD EPYC).", "The learned potential PET-OMat, screening of polarisation-switching paths (12 atoms, 2 paths): 14 s on 4 vCPUs (Intel Xeon).", "Together these used 31 vCPU-minutes."]}}